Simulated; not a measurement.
{"formula": "Ba10Y5Cu15O34", "space_group": "P-1", "property": "relaxed structure and formation energy", "method": {"name": "r²SCAN", "program": "dft", "known_error": "On oxides and halides in our tests, it missed measured formation enthalpies by 0.07 eV per atom and volumes by 1% on average. Its competing phases and elements may have used any of our builds. Put on one zero, their energies agreed within 0.13 meV per atom in nine of ten, but about one magnetic run in fifty ended in another state."}, "notes": ["A learned potential took the relaxation's first steps, and DFT finished it. No distortion of lower symmetry was looked for, except any that an order of spins or orbitals brings, so the crystal may be unstable against one.", "The hull is built from a list of measured and predicted phases of these elements, in the same method. Most of those were relaxed by a learned potential and then loosely by DFT, which in a few left the potential's cell as it was.", "In our tests the cohesive energies of 22 transition metals missed by 0.4 eV per atom on average, and a compound carries its elements' errors in proportion.", "The states at the Fermi level are averaged over about 0.1 eV.", "A label such as Ba1 counts that element's sites, in the structure's order.", "The formation energy is relative to bcc Ba, hcp Y (ferromagnetic in r²SCAN, unlike the real metal; the moments lower that metal by about 40 meV per Y atom), fcc Cu and O₂ molecules.", "r²SCAN binds monovalent Cu in oxides too weakly against divalent Cu and the metal, by about 0.1 eV for each Cu atom in our test against measurement. So it makes Cu₂O unstable against CuO and Cu, though the real one is stable.", "Without a U, r²SCAN can turn an insulating oxide or halide with moments into a metal.", "r²SCAN can give a metal moments that are too large, or that the real one lacks, and can choose the wrong order."], "structure": {"cell": {"a": 8.563, "b": 8.661, "c": 12.333, "alpha": 73.57, "beta": 81.77, "gamma": 89.12}, "sites": [["Ba", "2i", 0.0646, 0.1264, 0.6829], ["Ba", "2i", 0.1377, 0.2726, 0.3177], ["Ba", "2i", 0.2547, 0.5268, 0.6895], ["Ba", "2i", 0.3306, 0.6785, 0.3104], ["Ba", "2i", 0.4636, 0.9267, 0.6828], ["Y", "1a", 0, 0, 0], ["Y", "2i", 0.1998, 0.3994, 0.0017], ["Y", "2i", 0.4005, 0.801, 0.998], ["Cu", "1g", 0, 0.5, 0.5], ["Cu", "2i", 0.0717, 0.6437, 0.1412], ["Cu", "2i", 0.1284, 0.7578, 0.8567], ["Cu", "2i", 0.1977, 0.8939, 0.5], ["Cu", "2i", 0.271, 0.0431, 0.1433], ["Cu", "2i", 0.3287, 0.1572, 0.8587], ["Cu", "2i", 0.3926, 0.282, 0.5003], ["Cu", "2i", 0.4723, 0.4443, 0.1414], ["O", "2i", 0.0248, 0.5485, 0.8779], ["O", "2i", 0.0318, 0.5637, 0.3412], ["O", "2i", 0.0757, 0.1515, 0.1213], ["O", "2i", 0.1041, 0.6935, 0.5001], ["O", "2i", 0.1243, 0.2485, 0.8791], ["O", "2i", 0.1651, 0.834, 0.6591], ["O", "2i", 0.176, 0.8514, 0.121], ["O", "2i", 0.2248, 0.9505, 0.8761], ["O", "2i", 0.2285, 0.961, 0.341], ["O", "2i", 0.2759, 0.5519, 0.1211], ["O", "2i", 0.2966, 0.0866, 0.4997], ["O", "2i", 0.324, 0.6488, 0.8784], ["O", "2i", 0.3753, 0.2509, 0.1251], ["O", "2i", 0.3771, 0.2503, 0.6525], ["O", "2i", 0.4239, 0.3475, 0.8809], ["O", "2i", 0.4382, 0.3729, 0.3483], ["O", "2i", 0.4754, 0.9516, 0.1214]], "relaxed_in": "r²SCAN", "before_relaxation": {"source": "a calculated one from the Materials Project", "space_group": "P-1", "cell": {"a": 8.653, "b": 8.784, "c": 12.53, "alpha": 73.56, "beta": 81.74, "gamma": 88.87}, "sites": [["Ba", "2i", 0.064, 0.1271, 0.6813], ["Ba", "2i", 0.1365, 0.2721, 0.3188], ["Ba", "2i", 0.2557, 0.528, 0.6879], ["Ba", "2i", 0.3308, 0.6783, 0.3121], ["Ba", "2i", 0.4637, 0.9273, 0.6816], ["Y", "1a", 0, 0, 0], ["Y", "2i", 0.2, 0.3996, 0.0009], ["Y", "2i", 0.4005, 0.8003, 0.9992], ["Cu", "1g", 0, 0.5, 0.5], ["Cu", "2i", 0.0713, 0.6426, 0.1436], ["Cu", "2i", 0.1288, 0.7583, 0.8562], ["Cu", "2i", 0.1991, 0.8962, 0.4999], ["Cu", "2i", 0.2711, 0.0432, 0.1438], ["Cu", "2i", 0.3287, 0.1575, 0.8576], ["Cu", "2i", 0.3933, 0.2871, 0.5001], ["Cu", "2i", 0.4718, 0.4436, 0.1426], ["O", "2i", 0.0249, 0.5488, 0.878], ["O", "2i", 0.032, 0.5639, 0.3403], ["O", "2i", 0.0761, 0.152, 0.1201], ["O", "2i", 0.1003, 0.6934, 0.5001], ["O", "2i", 0.1241, 0.2482, 0.8796], ["O", "2i", 0.1673, 0.8358, 0.6595], ["O", "2i", 0.1759, 0.8511, 0.1221], ["O", "2i", 0.2249, 0.9496, 0.8778], ["O", "2i", 0.2311, 0.9632, 0.3405], ["O", "2i", 0.2757, 0.552, 0.1204], ["O", "2i", 0.2942, 0.088, 0.5], ["O", "2i", 0.3239, 0.6483, 0.8796], ["O", "2i", 0.3758, 0.2515, 0.1226], ["O", "2i", 0.3771, 0.253, 0.6523], ["O", "2i", 0.4239, 0.3482, 0.8792], ["O", "2i", 0.4381, 0.3748, 0.3477], ["O", "2i", 0.4758, 0.9518, 0.1204]]}}, "values": {"formation_energy_eV_per_atom": -2.07, "energy_above_hull_meV_per_atom": 10, "cohesive_energy_eV_per_atom": 5.13, "band_gap_eV": 0.0, "states_at_fermi_level_per_eV_per_atom": 0.13, "unenhanced_sommerfeld_coefficient_mJ_per_K2_per_mol_of_atoms": 0.32, "density_g_per_cm3": 6.34, "volume_Å3_per_atom": 13.56, "magnetic_order": "antiferromagnetic", "kind_of_order_is_decided_in_this_method": true, "net_moment_μB_per_formula_unit": 0.0, "dimensions_of_bonding": 3, "is_polar": false, "nearest_neighbours_Å": {"Cu–O": 1.8, "Y–O": 2.37, "Ba–O": 2.69}, "neighbours": {"Ba1, Ba2 and Ba5": "10 O at 2.71 to 3.01 Å", "Ba3 and Ba4": "9 O at 2.69 to 2.99 Å", "Y1, Y2 and Y3": "8 O at 2.37 to 2.42 Å [YO₈ cube]", "Cu1 and Cu4": "4 O at 1.86 to 1.92 Å [CuO₄ square]", "Cu2, Cu3, Cu5, Cu6 and Cu8": "5 O (4 at 1.92 to 1.96 and 1 at 2.31 to 2.42 Å) [CuO₅ square pyramid]", "Cu7": "3 O (2 at 1.80 and 1 at 1.89 Å) [CuO₃, flat, with angles of 99 and 162°]", "O1, O3, O5, O7, O8, O10, O12, O13, O15 and O17": "2 Cu at 1.92 to 1.96 Å (165 to 168° apart), 2 Y at 2.37 to 2.42 Å and 2 Ba at 2.87 to 3.01 Å", "O2, O6, O9, O14 and O16": "2 Cu (1 at 1.80 to 1.86 and 1 at 2.31 to 2.42 Å) (168 to 180° apart) and 4 Ba at 2.69 to 2.84 Å", "O4 and O11": "2 Cu at 1.88 to 1.92 Å (177 to 179° apart) and 4 Ba at 2.85 to 2.91 Å"}, "shortest_distances_of_other_pairs_Å": {"Y–Cu": 3.18, "Cu–Cu": 3.31, "Ba–Cu": 3.32, "Ba–Y": 3.66, "Ba–Ba": 3.76, "Y–Y": 3.81}, "lowest_mixture_of_other_formulas": [{"formula": "Ba2YCu4O8", "space_group": "Cmmm", "share_of_atoms": 0.625, "formation_energy_eV_per_atom": -1.899, "structure_is_from": "the Materials Project"}, {"formula": "Ba4YCu3O9", "space_group": "Pm-3n", "share_of_atoms": 0.212, "formation_energy_eV_per_atom": -2.271, "structure_is_from": "the Materials Project"}, {"formula": "Ba2YCu3O6", "space_group": "P4/mmm", "share_of_atoms": 0.087, "formation_energy_eV_per_atom": -2.131, "structure_is_from": "the Materials Project"}, {"formula": "BaY2CuO5", "space_group": "Pnma", "share_of_atoms": 0.075, "formation_energy_eV_per_atom": -2.987, "structure_is_from": "the Materials Project"}], "energy_above_that_mixture_meV_per_atom": 10}, "notes_on_the_results": {"notes": ["Through their 10 O, Ba1, Ba2 and Ba5 each share faces with 4 Ba, 1 Y and 4 Cu, edges with 1 Ba and 4 Cu, and corners with 6 Ba and 4 Y. Through their 9 O, Ba3 and Ba4 each share faces with 4 Ba, 1 Y and 4 Cu, edges with 2 Cu, and corners with 6 Ba, 4 Y and 2 Cu. Through its 8 O, each Y shares faces with 2 Ba, edges with 4 Y and 8 Cu, and corners with 8 Ba. Through its 3 to 5 O, each Cu shares faces with 0 to 4 Ba, edges with 0 to 8 Ba and 0 to 4 Y, and corners with 0 to 4 Ba and 3 to 5 Cu (Cu–O–Cu 165 to 180°).", "No other structure of this formula was found to lie lower."]}, "run_times": {"relaxation_and_ground_state": ["The learned potential PET-MAD, first guess at the structure, which DFT may not use (64 atoms): 22 s on 4 vCPUs (AMD EPYC).", "r²SCAN single point, 25 runs: from 25 s (64 atoms, 24 k-points, light settings) to 9.6 min (128 atoms, 15 k-points, spin-polarised, light settings) on 16 vCPUs, summing to 73 min.", "r²SCAN relaxation, 2 runs (spin-polarised): 5.4 min (64 atoms, 54 k-points, 6 steps) and 11 min (128 atoms, 3×3×3 k-mesh, 5 steps) on 16 vCPUs.", "r²SCAN single point with band energies, 2 runs (128 atoms, 60 k-points, bands at 52 k-points, spin-polarised): 19 min each on 16 vCPUs (Intel Xeon).", "Together these used 34 vCPU-hours."]}}